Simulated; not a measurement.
{"formula": "BaLaAuTe3", "space_group": "Pnma", "property": "electric field gradients and quadrupole couplings", "method": {"name": "r²SCAN+rVV10", "program": "dft", "known_error": "These runs use's own PAW data, which differ from the ground state's."}, "notes": ["The gradients are for atoms at rest. Vzz is the tensor's principal value of largest size. A coupling is the size of eQVzz/h, for the isotope's tabulated quadrupole moment Q (Stone, IAEA, INDC(NDS)-0833, 2021). A site's number counts its element's sites in the structure's order.", "Spin–orbit coupling is left out, which can move the gradients at and beside Au and Te. In our tests it moved some heavy elements' by next to nothing, and Bi's in Bi₂Se₃ by over half.", "The remaining notes are on the crystal's structure and ground state.", "Without spin–orbit coupling, a narrow gap in r²SCAN+rVV10 of a compound of Sb, Te, Hg or Tl can be too wide as well as too narrow.", "With spin–orbit coupling a gap in r²SCAN+rVV10 is usually too narrow, so it needn't be nearer the real one than the gap without."], "caution": "Some of these results are doubtful; see the notes after them.", "structure": {"cell": {"a": 11.786, "b": 4.556, "c": 15.02}, "sites": [["Ba", "4c", 0.2368, 0.25, 0.0039], ["La", "4c", 0.4883, 0.25, 0.2468], ["Au", "4c", 0.2531, 0.25, 0.717], ["Te", "4c", 0.0709, 0.25, 0.6019], ["Te", "4c", 0.2403, 0.25, 0.3301], ["Te", "4c", 0.4474, 0.25, 0.609]], "relaxed_in": "r²SCAN+rVV10", "starting_structure": "a calculated one from the Open Quantum Materials Database"}, "values": {"sites": {"Ba": {"Vzz_1e21_V_per_m2": -2.97, "asymmetry": 0.2, "isotope": "137Ba", "quadrupole_coupling_size_MHz": 17.0, "highest_NQR_line_MHz": 8.54}, "La": {"Vzz_1e21_V_per_m2": 2.33, "asymmetry": 0.97, "isotope": "139La", "quadrupole_coupling_size_MHz": 11.6, "highest_NQR_line_MHz": 2.24}, "Au": {"Vzz_1e21_V_per_m2": -6.21, "asymmetry": 0.51, "Vzz_axis": "at 21° to its shortest bond (to Te)", "isotope": "197Au", "quadrupole_coupling_size_MHz": 82.1, "highest_NQR_line_MHz": 42.8}, "Te1": {"Vzz_1e21_V_per_m2": 31.2, "asymmetry": 0.0}, "Te2": {"Vzz_1e21_V_per_m2": -23.4, "asymmetry": 0.68}, "Te3": {"Vzz_1e21_V_per_m2": 25.3, "asymmetry": 0.02}}}, "ground_state": {"method": "r²SCAN+rVV10", "program": "dft", "energy_above_hull_meV_per_atom": 0, "magnetic_order": "none"}, "notes_on_the_results": {"notes": ["By Löwdin's projections in the DFT code, Au's d orbitals hold 9.76 electrons, and dxy + dx²−y² − (dxz + dyz)/2 − dz² is +0.02, with z along the axis of Vzz. These counts move charge from anions to cations, so they compare only between sites with like neighbours, and to about 0.03 electron. A positive imbalance makes Vzz more positive, but uneven p orbitals, which aren't counted, often outweigh it.", "The gradient at Au is less sure than the known error says. Those of linear gold(I) were 11 to 38% too small, and those of square-planar gold(III) up to 1.9 mm/s off, most of all where the measured one is near zero.", "Where the asymmetry is near 1, Vzz's sign and axis say little.", "The remaining notes are on the crystal's structure and ground state.", "The ground state's band edges weren't searched for again with spin–orbit coupling, so its gap with that may be too wide."]}, "run_times": {"this_property": ["r²SCAN+rVV10 single point with electric field gradients (24 atoms, 60 k-points): 1.7 min on 4 vCPUs (Intel Xeon).", "r²SCAN+rVV10 single point (24 atoms, 60 k-points): 77 s on 16 vCPUs (AMD EPYC).", "Together these used 27 vCPU-minutes."]}}